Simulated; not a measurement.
{"material": "ScAu on InAlP₂(110)", "family": "metallic compounds on III–V and II–VI semiconductors", "design": {"semiconductor": "InAlP2", "face": "(110)", "contact": "ScAu"}, "name": "ScAu on InAlP₂(110)", "semiconductor": "InAlP2", "semiconductor_face": "(110)", "contact": "ScAu", "contact_structure": "relaxed from COD 1510291", "contact_space_group": "Pm-3m", "spin": "none, so any magnetic order is left out", "terminating_element": null, "segregated_element": null, "method": "Periodic cells of alternating semiconductor and contact, each with two interfaces and its own orientation of the contact, which takes the strain. The learned potential PET-MAD chose each cell's endings and arrangement. Our DFT code then relaxed all but the semiconductor's middle in r²SCAN (PAW, 480 eV). A barrier joins r²SCAN's Fermi level to the bulk's HSE06 band edges through the electrostatic potential in that middle, with spin–orbit coupling in the valence edge. It and the interface energy are means of the cell's two interfaces. The interface energy is against the bulk semiconductor and the strained contact, whose strain energy is the learned potential's, at the chemical potentials given, which are in the middle of any range that is left free, and against the pure element for any added atoms. That with no reservoir has each cell at the potentials that favour it least, of those that the two crystals allow with the difference between the two mixed elements held as given. A relaxation has settled once its forces are under 0.12 eV/Å and the next step promises under 0.03 eV, or once they are under 0.35 eV/Å and two steps have gained under 0.03 eV.", "check_against_measurements": {"summary": "This method failed its comparison with measurements on such contacts. Against 47 published barriers of cleanly laid contacts on III–V crystals, nearly all pure metals and two on an antimony-covered face, it was 0.30 eV off (root mean square), and 0.19 eV too low on average. The difference between two contacts on one crystal was 0.22 eV off, which is worse than the 0.17 eV of predicting none, though the difference between two semiconductors under one metal did beat that. These compounds, the ordered alloys and interface energies are unchecked. So these values are this method's, and aren't known to be a real contact's.", "properties": {}}, "notes": ["every interface is clean and at 0 K; the search lets the outer 3 to 4 Å of each crystal mix, which for a reactive metal can take up most or all of the contact, as that may be only 11 Å thick", "the search is short and can miss the lowest arrangement, and the barriers have no image lowering or band bending", "the k-mesh is shifted to leave out the zone's centre, so states at a band's very edge aren't sampled; a negative barrier means that the Fermi level lies in the band, and its size is rough", "VASP supplied the band edges' small steps from the k-mesh to the true extrema, and the spin–orbit shift", "the two mixed elements' chemical potentials differ as the energies of formation of InP and AlP do, or as nearly as the contact allows", "InAlP₂ is an ordered crystal, which stands for the alloy with equal parts"], "caution": "Some of these results are doubtful; see the notes after them.", "electron_barrier_eV": 0.98, "hole_barrier_eV": 1.25, "hse06_band_gap_eV": 2.23, "interface_energy_J_per_m2": -0.17, "interface_energy_with_no_reservoir_J_per_m2": 0.53, "values_are": "means over the cells", "cells_without_a_result": 0, "barrier_standard_error_eV": 0.08, "barrier_standard_error_is": "from the difference between a cell's two interfaces", "chemical_potentials_against_the_elements_eV": {"In": -0.36, "Al": -1.1, "P": -0.36, "Sc": -0.88, "Au": -0.88}, "cells": [{"contact_face": "(100)", "contact_strains_percent": [2.9, -3.1], "area_angstrom2": 68.5, "formula": "Al19Au24In18P44Sc31", "electron_barrier_eV": 1.02, "hole_barrier_eV": 1.21, "interface_energy_J_per_m2": -0.31, "rough_electron_barriers_at_the_semiconductors_upper_and_lower_faces_from_the_field_in_its_middle_eV": [0.81, 1.23], "depth_of_the_deepest_atom_whose_bonding_differs_from_the_bulks_angstrom": 4.0, "k_mesh": [4, 4, 1], "largest_force_eV_per_angstrom": 0.085, "relaxation_settled": true, "thickest_mixed_layer_angstrom": 1.8, "contact_atoms": 55, "contact_atoms_over_3.6_angstrom_from_the_semiconductors": 34, "structure_from_the_learned_potential": {"lattice_angstrom": [[4.012, 5.692, 0.0], [-8.024, 5.692, 0.0], [-1.973, -2.728, 42.323]], "species": ["Au", "Au", "Au", "Au", "Au", "Au", "Sc", "Sc", "Sc", "Sc", "Sc", "Sc", "P", "P", "P", "P", "P", "P", "Sc", "Al", "Al", "Al", "In", "In", "In", "P", "P", "P", "Al", "P", "Al", "P", "Al", "P", "In", "In", "In", "P", "P", "P", "Al", "P", "Al", "P", "Al", "P", "In", "In", "In", "P", "P", "P", "Al", "P", "Al", "P", "Al", "P", "In", "In", "In", "P", "P", "P", "Al", "P", "Al", "P", "Al", "P", "P", "P", "P", "In", "In", "In", "Al", "P", "Al", "Al", "P", "P", "P", "In", "P", "In", "P", "In", "Al", "P", "P", "P", "Sc", "P", "P", "Sc", "Sc", "Sc", "Sc", "Sc", "Au", "Au", "Au", "Au", "Au", "Au", "Sc", "Sc", "Sc", "Sc", "Sc", "Sc", "Au", "Au", "Au", "Au", "Au", "Au", "Sc", "Sc", "Sc", "Sc", "Sc", "Sc", "Au", "Au", "Au", "Au", "Au", "Au", "Sc", "Sc", "Sc", "Sc", "Sc", "Sc"], "cartesian_positions_angstrom": [[-4.073, 9.705, -14.871], [-3.435, 4.924, -14.891], [-0.886, 3.311, -14.695], [-1.343, 8.264, -14.774], [1.099, 6.628, -14.591], [-6.162, 7.639, -14.34], [-5.886, 4.992, -13.38], [1.727, 4.576, -13.032], [-1.487, 5.908, -13.056], [-3.029, 2.947, -12.461], [-4.17, 7.86, -12.231], [0.086, 1.693, -12.166], [-1.536, 8.213, -12.034], [-3.801, 5.345, -11.747], [-4.041, 10.458, -11.742], [-0.382, 4.176, -11.601], [1.816, 7.229, -10.258], [-6.153, 7.13, -10.114], [-1.906, 10.066, -10.212], [-0.042, 5.758, -9.834], [3.678, 5.925, -9.641], [-3.844, 6.326, -9.555], [-1.701, 7.615, -8.458], [-2.074, 2.922, -8.063], [-5.938, 8.579, -8.008], [-4.162, 4.428, -8.086], [-3.833, 10.058, -8.01], [0.029, 4.355, -7.936], [-4.012, 5.692, -6.018], [-2.006, 6.986, -6.018], [-8.024, 5.692, -6.018], [-6.018, 6.986, -6.018], [0.0, 5.692, -6.018], [2.006, 6.986, -6.018], [-2.006, 8.538, -4.012], [2.006, 2.846, -4.012], [-2.006, 2.846, -4.012], [-4.012, 4.398, -4.012], [-4.012, 10.09, -4.012], [0.0, 4.398, -4.012], [-4.012, 5.692, -2.006], [-2.006, 6.986, -2.006], [-8.024, 5.692, -2.006], [-6.018, 6.986, -2.006], [0.0, 5.692, -2.006], [2.006, 6.986, -2.006], [-2.006, 8.538, 0.0], [2.006, 2.846, 0.0], [-2.006, 2.846, 0.0], [-4.012, 4.398, 0.0], [-4.012, 10.09, 0.0], [0.0, 4.398, 0.0], [-4.012, 5.692, 2.006], [-2.006, 6.986, 2.006], [-8.024, 5.692, 2.006], [-6.018, 6.986, 2.006], [0.0, 5.692, 2.006], [2.006, 6.986, 2.006], [-2.006, 8.538, 4.012], [2.006, 2.846, 4.012], [-2.006, 2.846, 4.012], [-4.012, 4.398, 4.012], [-4.012, 10.09, 4.012], [0.0, 4.398, 4.012], [-4.012, 5.692, 6.018], [-2.006, 6.986, 6.018], [-8.024, 5.692, 6.018], [-6.018, 6.986, 6.018], [0.0, 5.692, 6.018], [2.006, 6.986, 6.018], [-4.006, 10.026, 7.933], [-0.026, 4.385, 8.037], [-4.008, 4.427, 8.066], [-6.044, 8.527, 8.025], [-2.031, 2.834, 8.024], [-1.975, 8.518, 8.061], [-4.019, 11.341, 9.861], [1.983, 6.899, 9.99], [-3.991, 5.759, 10.059], [-0.036, 5.619, 10.08], [-6.05, 6.969, 10.054], [-1.971, 7.018, 10.148], [-4.021, 9.911, 11.732], [-2.024, 2.74, 11.99], [-3.955, 4.412, 12.037], [1.856, 2.847, 12.05], [-0.123, 4.418, 12.15], [-1.928, 8.506, 12.254], [3.866, 5.758, 13.44], [1.814, 6.799, 14.021], [-3.364, 5.113, 14.082], [-6.404, 7.188, 14.27], [-0.736, 5.63, 14.474], [-1.415, 8.041, 14.806], [-4.13, 9.948, 15.275], [-3.751, 7.353, 15.498], [-5.705, 4.849, 15.55], [-3.046, 2.987, 15.617], [1.561, 3.643, 15.816], [-0.483, 1.167, 16.081], [-0.854, 4.01, 16.955], [-3.55, 5.253, 17.562], [1.211, 6.148, 17.567], [-1.306, 8.238, 17.602], [-6.031, 7.049, 17.644], [-4.057, 10.06, 17.763], [1.456, 3.765, 19.098], [-3.705, 7.61, 19.165], [-1.127, 5.805, 19.117], [-0.43, 0.98, 19.303], [-5.73, 4.746, 19.241], [-2.884, 2.901, 19.076], [1.195, 6.058, 20.871], [-4.26, 9.892, 20.799], [-1.194, 8.152, 20.899], [-0.639, 3.465, 20.938], [-6.022, 7.242, 20.882], [-3.45, 5.168, 20.883], [1.735, 3.825, 22.72], [-3.701, 7.596, 22.523], [-1.093, 5.763, 22.558], [-0.418, 1.029, 22.55], [-5.909, 4.749, 22.544], [-2.963, 2.867, 22.559], [1.275, 6.185, 24.266], [-4.102, 10.262, 24.531], [-1.282, 8.209, 24.175], [-0.553, 3.476, 24.294], [-6.158, 7.019, 24.223], [-3.636, 5.162, 24.136], [1.682, 3.879, 26.315], [-3.801, 7.685, 25.713], [-1.092, 5.81, 25.8], [-0.46, 1.208, 26.006], [-5.779, 4.674, 26.138], [-3.004, 3.01, 25.976]]}, "structure_relaxed_in_r2scan": {"lattice_angstrom": [[4.012, 5.692, 0.0], [-8.024, 5.692, 0.0], [-1.977, -2.707, 42.192]], "species": ["Au", "Au", "Au", "Au", "Au", "Au", "Sc", "Sc", "Sc", "Sc", "Sc", "Sc", "P", "P", "P", "P", "P", "P", "Sc", "Al", "Al", "Al", "In", "In", "In", "P", "P", "P", "Al", "P", "Al", "P", "Al", "P", "In", "In", "In", "P", "P", "P", "Al", "P", "Al", "P", "Al", "P", "In", "In", "In", "P", "P", "P", "Al", "P", "Al", "P", "Al", "P", "In", "In", "In", "P", "P", "P", "Al", "P", "Al", "P", "Al", "P", "P", "P", "P", "In", "In", "In", "Al", "P", "Al", "Al", "P", "P", "P", "In", "P", "In", "P", "In", "Al", "P", "P", "P", "Sc", "P", "P", "Sc", "Sc", "Sc", "Sc", "Sc", "Au", "Au", "Au", "Au", "Au", "Au", "Sc", "Sc", "Sc", "Sc", "Sc", "Sc", "Au", "Au", "Au", "Au", "Au", "Au", "Sc", "Sc", "Sc", "Sc", "Sc", "Sc", "Au", "Au", "Au", "Au", "Au", "Au", "Sc", "Sc", "Sc", "Sc", "Sc", "Sc"], "cartesian_positions_angstrom": [[-4.026, 9.691, -14.843], [-3.406, 4.854, -14.868], [-0.895, 3.225, -14.638], [-1.341, 8.287, -14.708], [1.063, 6.628, -14.56], [-6.157, 7.652, -14.334], [-5.867, 5.026, -13.389], [1.744, 4.562, -13.08], [-1.493, 5.899, -13.076], [-3.042, 2.954, -12.453], [-4.166, 7.866, -12.206], [0.098, 1.713, -12.184], [-1.544, 8.189, -11.991], [-3.781, 5.351, -11.724], [-4.04, 10.475, -11.772], [-0.354, 4.213, -11.593], [1.864, 7.238, -10.267], [-6.182, 7.149, -10.1], [-1.936, 10.043, -10.224], [0.028, 5.771, -9.805], [3.696, 5.942, -9.655], [-3.944, 6.329, -9.542], [-1.696, 7.512, -8.501], [-2.087, 2.923, -8.073], [-5.934, 8.595, -7.993], [-4.185, 4.413, -8.071], [-3.856, 10.086, -8.015], [0.027, 4.342, -7.924], [-4.012, 5.692, -6.018], [-2.006, 6.986, -6.018], [-8.024, 5.692, -6.018], [-6.018, 6.986, -6.018], [0.0, 5.692, -6.018], [2.006, 6.986, -6.018], [-2.006, 8.538, -4.012], [2.006, 2.846, -4.012], [-2.006, 2.846, -4.012], [-4.012, 4.398, -4.012], [-4.012, 10.09, -4.012], [0.0, 4.398, -4.012], [-4.012, 5.692, -2.006], [-2.006, 6.986, -2.006], [-8.024, 5.692, -2.006], [-6.018, 6.986, -2.006], [0.0, 5.692, -2.006], [2.006, 6.986, -2.006], [-2.006, 8.538, 0.0], [2.006, 2.846, 0.0], [-2.006, 2.846, 0.0], [-4.012, 4.398, 0.0], [-4.012, 10.09, 0.0], [0.0, 4.398, 0.0], [-4.012, 5.692, 2.006], [-2.006, 6.986, 2.006], [-8.024, 5.692, 2.006], [-6.018, 6.986, 2.006], [0.0, 5.692, 2.006], [2.006, 6.986, 2.006], [-2.006, 8.538, 4.012], [2.006, 2.846, 4.012], [-2.006, 2.846, 4.012], [-4.012, 4.398, 4.012], [-4.012, 10.09, 4.012], [0.0, 4.398, 4.012], [-4.012, 5.692, 6.018], [-2.006, 6.986, 6.018], [-8.024, 5.692, 6.018], [-6.018, 6.986, 6.018], [0.0, 5.692, 6.018], [2.006, 6.986, 6.018], [-4.004, 10.032, 7.951], [-0.027, 4.381, 8.03], [-4.005, 4.425, 8.066], [-6.043, 8.523, 8.039], [-2.029, 2.822, 8.045], [-1.974, 8.517, 8.066], [-4.014, 11.333, 9.905], [1.981, 6.888, 10.007], [-3.989, 5.756, 10.068], [-0.04, 5.605, 10.082], [-6.049, 6.976, 10.064], [-1.971, 7.02, 10.14], [-4.019, 9.939, 11.811], [-2.02, 2.713, 12.034], [-3.944, 4.402, 12.041], [1.864, 2.851, 12.079], [-0.129, 4.4, 12.137], [-1.923, 8.511, 12.236], [3.88, 5.744, 13.565], [1.822, 6.76, 14.079], [-3.375, 5.092, 14.084], [-6.375, 7.208, 14.311], [-0.747, 5.602, 14.479], [-1.425, 8.017, 14.758], [-4.093, 9.911, 15.36], [-3.761, 7.335, 15.515], [-5.672, 4.822, 15.57], [-3.052, 2.98, 15.63], [1.56, 3.685, 15.855], [-0.465, 1.261, 16.181], [-0.866, 4.04, 16.908], [-3.566, 5.24, 17.574], [1.255, 6.151, 17.655], [-1.243, 8.251, 17.612], [-5.993, 7.013, 17.631], [-4.157, 10.141, 17.786], [1.43, 3.729, 19.11], [-3.703, 7.614, 19.16], [-1.122, 5.802, 19.143], [-0.422, 1.008, 19.372], [-5.778, 4.734, 19.231], [-2.87, 2.919, 19.095], [1.187, 6.055, 20.886], [-4.292, 9.889, 20.737], [-1.156, 8.16, 20.882], [-0.615, 3.481, 20.976], [-6.001, 7.211, 20.892], [-3.5, 5.189, 20.811], [1.747, 3.828, 22.682], [-3.682, 7.612, 22.478], [-1.122, 5.793, 22.513], [-0.419, 1.015, 22.529], [-5.908, 4.742, 22.498], [-2.946, 2.88, 22.514], [1.271, 6.197, 24.202], [-4.112, 10.275, 24.529], [-1.263, 8.224, 24.104], [-0.539, 3.489, 24.225], [-6.127, 7.006, 24.125], [-3.65, 5.161, 24.087], [1.678, 3.874, 26.228], [-3.79, 7.693, 25.622], [-1.114, 5.802, 25.673], [-0.45, 1.241, 25.901], [-5.772, 4.657, 26.072], [-3.01, 2.983, 25.874]]}}, {"contact_face": "(110)", "contact_strains_percent": [-2.9, -3.2], "area_angstrom2": 45.7, "formula": "Al12Au15In11P28Sc17", "electron_barrier_eV": 0.88, "hole_barrier_eV": 1.35, "interface_energy_J_per_m2": -0.19, "k_mesh": [6, 4, 1], "largest_force_eV_per_angstrom": 0.083, "relaxation_settled": true, "thickest_mixed_layer_angstrom": 1.3, "contact_atoms": 32, "contact_atoms_over_3.6_angstrom_from_the_semiconductors": 18, "structure_from_the_learned_potential": {"lattice_angstrom": [[0.0, 5.692, 0.0], [-8.024, 0.0, 0.0], [-3.786, 1.358, 38.466]], "species": ["Au", "Au", "Au", "Sc", "Sc", "Sc", "P", "P", "Au", "Sc", "Sc", "P", "In", "P", "P", "P", "Al", "Al", "In", "In", "P", "P", "Al", "P", "Al", "P", "In", "In", "P", "P", "Al", "P", "Al", "P", "In", "In", "P", "P", "Al", "P", "Al", "P", "In", "In", "P", "P", "Al", "P", "Al", "P", "P", "P", "In", "In", "Al", "Al", "P", "P", "P", "P", "Sc", "Sc", "Sc", "Au", "Au", "Sc", "Au", "Au", "Sc", "Sc", "Au", "Sc", "Au", "Sc", "Au", "Sc", "Au", "Sc", "Au", "Sc", "Au", "Sc", "Au"], "cartesian_positions_angstrom": [[-3.194, 0.533, -16.156], [-5.953, 4.379, -16.056], [-0.704, 2.353, -16.09], [-3.347, 3.394, -15.645], [-6.002, 1.52, -15.575], [-0.461, 4.993, -14.949], [-4.133, 1.669, -13.784], [-7.921, 1.588, -13.824], [-2.902, 5.12, -13.601], [-5.86, 5.722, -12.606], [-1.966, 2.646, -12.51], [-0.065, 4.459, -12.102], [-6.11, 2.855, -12.055], [-3.952, 4.199, -11.613], [-1.98, 1.384, -10.169], [-6.023, 1.201, -10.073], [-0.089, 5.668, -10.035], [-3.907, 5.734, -9.867], [-1.986, 2.805, -8.066], [-6.023, 2.852, -8.035], [-0.006, 4.387, -8.033], [-3.99, 4.366, -7.952], [-4.012, 0.0, -6.018], [-6.018, 1.294, -6.018], [-8.024, 0.0, -6.018], [-2.006, 1.294, -6.018], [-6.018, 2.846, -4.012], [-2.006, 2.846, -4.012], [-4.012, 4.398, -4.012], [-8.024, 4.398, -4.012], [-4.012, 0.0, -2.006], [-6.018, 1.294, -2.006], [-8.024, 0.0, -2.006], [-2.006, 1.294, -2.006], [-6.018, 2.846, 0.0], [-2.006, 2.846, 0.0], [-4.012, 4.398, 0.0], [-8.024, 4.398, 0.0], [-4.012, 0.0, 2.006], [-6.018, 1.294, 2.006], [-8.024, 0.0, 2.006], [-2.006, 1.294, 2.006], [-6.018, 2.846, 4.012], [-2.006, 2.846, 4.012], [-4.012, 4.398, 4.012], [-8.024, 4.398, 4.012], [-4.012, 0.0, 6.018], [-6.018, 1.294, 6.018], [-8.024, 0.0, 6.018], [-2.006, 1.294, 6.018], [-8.038, 4.395, 7.962], [-4.011, 4.299, 7.966], [-1.989, 2.781, 8.101], [-6.046, 2.791, 8.097], [-0.014, 5.749, 9.917], [-3.965, 5.503, 9.947], [-5.945, 1.235, 10.182], [-2.115, 1.361, 10.265], [-8.012, 3.942, 11.349], [-3.871, 4.442, 12.169], [-4.193, 1.708, 12.14], [-1.655, 2.978, 12.849], [-6.347, 4.968, 12.905], [-1.253, 5.859, 12.701], [-6.916, 2.006, 12.763], [-3.242, 5.064, 14.837], [-2.942, 2.186, 15.349], [-0.42, 3.807, 15.456], [-0.353, 0.957, 15.121], [-5.642, 2.621, 15.169], [-5.883, 5.466, 15.634], [-4.366, 0.944, 17.838], [-4.352, 3.808, 17.533], [-1.734, 2.871, 17.806], [-1.784, 5.713, 17.379], [-7.123, 4.716, 17.93], [-7.067, 1.863, 17.533], [-3.065, 4.707, 20.133], [-3.141, 1.823, 20.5], [-0.428, 0.994, 20.1], [-0.403, 3.837, 20.444], [-5.735, 2.853, 20.042], [-5.675, 5.73, 20.502]]}, "structure_relaxed_in_r2scan": {"lattice_angstrom": [[0.0, 5.692, 0.0], [-8.024, 0.0, 0.0], [-3.799, 1.391, 38.489]], "species": ["Au", "Au", "Au", "Sc", "Sc", "Sc", "P", "P", "Au", "Sc", "Sc", "P", "In", "P", "P", "P", "Al", "Al", "In", "In", "P", "P", "Al", "P", "Al", "P", "In", "In", "P", "P", "Al", "P", "Al", "P", "In", "In", "P", "P", "Al", "P", "Al", "P", "In", "In", "P", "P", "Al", "P", "Al", "P", "P", "P", "In", "In", "Al", "Al", "P", "P", "P", "P", "Sc", "Sc", "Sc", "Au", "Au", "Sc", "Au", "Au", "Sc", "Sc", "Au", "Sc", "Au", "Sc", "Au", "Sc", "Au", "Sc", "Au", "Sc", "Au", "Sc", "Au"], "cartesian_positions_angstrom": [[-3.196, 0.563, -16.163], [-5.947, 4.379, -16.026], [-0.684, 2.37, -16.078], [-3.351, 3.418, -15.607], [-6.007, 1.528, -15.596], [-0.418, 4.968, -14.867], [-4.127, 1.673, -13.808], [-7.91, 1.596, -13.8], [-2.916, 5.189, -13.603], [-5.874, 5.733, -12.666], [-1.965, 2.638, -12.509], [-0.078, 4.456, -12.077], [-6.157, 2.844, -12.014], [-3.962, 4.188, -11.652], [-1.993, 1.372, -10.163], [-6.024, 1.187, -10.049], [-0.093, 5.67, -10.036], [-3.915, 5.711, -9.891], [-1.993, 2.806, -8.077], [-6.029, 2.851, -8.042], [-0.013, 4.386, -8.027], [-3.998, 4.362, -7.956], [-4.012, 0.0, -6.018], [-6.018, 1.294, -6.018], [-8.024, 0.0, -6.018], [-2.006, 1.294, -6.018], [-6.018, 2.846, -4.012], [-2.006, 2.846, -4.012], [-4.012, 4.398, -4.012], [-8.024, 4.398, -4.012], [-4.012, 0.0, -2.006], [-6.018, 1.294, -2.006], [-8.024, 0.0, -2.006], [-2.006, 1.294, -2.006], [-6.018, 2.846, 0.0], [-2.006, 2.846, 0.0], [-4.012, 4.398, 0.0], [-8.024, 4.398, 0.0], [-4.012, 0.0, 2.006], [-6.018, 1.294, 2.006], [-8.024, 0.0, 2.006], [-2.006, 1.294, 2.006], [-6.018, 2.846, 4.012], [-2.006, 2.846, 4.012], [-4.012, 4.398, 4.012], [-8.024, 4.398, 4.012], [-4.012, 0.0, 6.018], [-6.018, 1.294, 6.018], [-8.024, 0.0, 6.018], [-2.006, 1.294, 6.018], [-8.035, 4.386, 7.959], [-4.003, 4.293, 7.952], [-1.984, 2.781, 8.101], [-6.038, 2.795, 8.11], [-0.035, 5.725, 9.931], [-3.969, 5.487, 9.939], [-5.947, 1.195, 10.142], [-2.129, 1.364, 10.254], [-8.006, 3.917, 11.346], [-3.876, 4.45, 12.165], [-4.172, 1.841, 12.046], [-1.584, 3.011, 12.938], [-6.361, 4.959, 12.9], [-1.255, 5.9, 12.643], [-6.866, 1.964, 12.735], [-3.228, 5.062, 14.831], [-2.935, 2.179, 15.414], [-0.407, 3.775, 15.54], [-0.344, 0.924, 15.097], [-5.657, 2.624, 15.151], [-5.873, 5.456, 15.636], [-4.389, 0.946, 17.855], [-4.375, 3.794, 17.53], [-1.737, 2.858, 17.846], [-1.798, 5.704, 17.344], [-7.134, 4.724, 17.935], [-7.09, 1.86, 17.488], [-3.047, 4.736, 20.14], [-3.133, 1.862, 20.523], [-0.403, 1.006, 20.118], [-0.388, 3.873, 20.497], [-5.726, 2.887, 20.06], [-5.652, 5.746, 20.579]]}}, {"contact_face": "(110)", "contact_strains_percent": [3.0, 2.7], "area_angstrom2": 68.5, "formula": "Al18Au24In17P39Sc27", "electron_barrier_eV": 1.12, "hole_barrier_eV": 1.11, "interface_energy_J_per_m2": -0.03, "rough_electron_barriers_at_the_semiconductors_upper_and_lower_faces_from_the_field_in_its_middle_eV": [1.36, 0.89], "k_mesh": [4, 4, 1], "largest_force_eV_per_angstrom": 0.08, "relaxation_settled": true, "thickest_mixed_layer_angstrom": 2.4, "contact_atoms": 51, "contact_atoms_over_3.6_angstrom_from_the_semiconductors": 24, "structure_from_the_learned_potential": {"lattice_angstrom": [[4.012, 5.692, 0.0], [-8.024, 5.692, 0.0], [-2.045, -1.082, 39.583]], "species": ["Sc", "Au", "Sc", "Au", "Au", "Sc", "Sc", "Au", "Au", "Au", "Au", "Sc", "In", "Au", "Sc", "Sc", "Sc", "Sc", "P", "P", "P", "Sc", "P", "P", "Al", "P", "Al", "Al", "In", "In", "In", "P", "P", "P", "Al", "P", "Al", "P", "Al", "P", "In", "In", "In", "P", "P", "P", "Al", "P", "Al", "P", "Al", "P", "In", "In", "In", "P", "P", "P", "Al", "P", "Al", "P", "Al", "P", "In", "In", "In", "P", "P", "P", "Al", "P", "Al", "P", "Al", "P", "P", "P", "P", "In", "In", "In", "Al", "Al", "Al", "P", "P", "P", "P", "P", "Sc", "P", "Sc", "Sc", "Sc", "Sc", "Au", "Au", "Au", "Au", "In", "Au", "Au", "Sc", "Sc", "Sc", "Au", "Sc", "Au", "Sc", "Au", "Sc", "Au", "Sc", "Au", "Sc", "Au", "Sc", "Au", "Sc", "Au", "Sc", "Au", "Sc", "Au"], "cartesian_positions_angstrom": [[-3.888, 6.298, -16.641], [-6.66, 6.583, -16.303], [0.124, 3.301, -16.681], [-4.962, 9.134, -16.463], [-0.831, 6.07, -16.47], [2.116, 6.351, -16.343], [-1.701, 8.951, -16.169], [-2.7, 3.748, -16.119], [0.982, 4.63, -14.506], [-3.6, 7.737, -14.286], [-5.028, 5.236, -14.245], [-3.791, 10.651, -14.302], [0.347, 7.643, -14.145], [-0.68, 1.993, -14.069], [-1.841, 5.46, -13.813], [-6.144, 8.096, -12.736], [-1.843, 8.728, -12.31], [2.007, 5.779, -12.244], [-3.898, 4.73, -12.085], [-0.017, 4.296, -11.948], [-4.16, 9.798, -11.836], [-2.117, 3.047, -11.674], [-6.077, 7.05, -10.244], [-1.954, 7.144, -10.179], [-4.003, 5.887, -10.035], [2.025, 6.864, -9.914], [-0.101, 5.676, -9.936], [-3.907, 11.262, -9.926], [-6.027, 8.465, -8.118], [-1.961, 8.528, -8.046], [-2.039, 2.891, -7.953], [-4.013, 4.463, -8.068], [0.007, 4.355, -7.982], [-4.007, 10.01, -7.947], [-4.012, 5.692, -6.018], [-2.006, 6.986, -6.018], [-8.024, 5.692, -6.018], [-6.018, 6.986, -6.018], [0.0, 5.692, -6.018], [2.006, 6.986, -6.018], [-2.006, 8.538, -4.012], [2.006, 2.846, -4.012], [-2.006, 2.846, -4.012], [-4.012, 4.398, -4.012], [-4.012, 10.09, -4.012], [0.0, 4.398, -4.012], [-4.012, 5.692, -2.006], [-2.006, 6.986, -2.006], [-8.024, 5.692, -2.006], [-6.018, 6.986, -2.006], [0.0, 5.692, -2.006], [2.006, 6.986, -2.006], [-2.006, 8.538, 0.0], [2.006, 2.846, 0.0], [-2.006, 2.846, 0.0], [-4.012, 4.398, 0.0], [-4.012, 10.09, 0.0], [0.0, 4.398, 0.0], [-4.012, 5.692, 2.006], [-2.006, 6.986, 2.006], [-8.024, 5.692, 2.006], [-6.018, 6.986, 2.006], [0.0, 5.692, 2.006], [2.006, 6.986, 2.006], [-2.006, 8.538, 4.012], [2.006, 2.846, 4.012], [-2.006, 2.846, 4.012], [-4.012, 4.398, 4.012], [-4.012, 10.09, 4.012], [0.0, 4.398, 4.012], [-4.012, 5.692, 6.018], [-2.006, 6.986, 6.018], [-8.024, 5.692, 6.018], [-6.018, 6.986, 6.018], [0.0, 5.692, 6.018], [2.006, 6.986, 6.018], [0.005, 4.325, 7.947], [-4.043, 4.34, 7.983], [-4.003, 10.143, 8.034], [-2.048, 8.519, 8.022], [-5.973, 8.533, 8.052], [-2.031, 2.795, 8.11], [0.028, 5.615, 9.925], [-4.011, 11.579, 9.966], [-4.053, 5.602, 9.991], [-2.019, 6.825, 9.928], [-5.934, 7.078, 10.173], [1.932, 7.045, 10.232], [-0.204, 4.087, 11.722], [-3.82, 10.36, 11.966], [-2.161, 8.437, 11.832], [-4.108, 4.267, 12.026], [2.145, 3.17, 12.084], [-2.105, 2.601, 12.619], [-5.9, 5.673, 13.507], [0.097, 5.293, 13.916], [2.979, 5.508, 14.014], [0.451, 2.322, 14.117], [-2.867, 5.15, 14.087], [-0.737, 7.928, 14.097], [-3.893, 7.923, 14.253], [-2.752, 9.779, 16.026], [-1.054, 3.755, 16.129], [2.113, 3.776, 16.057], [-1.877, 6.634, 16.217], [-3.89, 3.745, 16.284], [1.306, 6.764, 16.127], [0.121, 0.961, 16.443], [-4.964, 6.388, 16.364], [0.114, 5.169, 18.35], [-1.015, 7.966, 18.601], [-3.912, 8.097, 18.413], [3.004, 5.093, 18.602], [-1.935, 2.386, 18.596], [-2.928, 5.255, 18.534], [-5.917, 5.146, 18.65], [1.281, 2.561, 18.592], [2.243, 3.901, 21.106], [0.871, 6.524, 20.7], [-1.956, 6.51, 20.89], [-2.884, 9.167, 20.87], [0.149, 0.987, 20.714], [-0.667, 3.819, 20.825], [-3.935, 3.712, 20.865], [-4.908, 6.868, 20.806]]}, "structure_relaxed_in_r2scan": {"lattice_angstrom": [[4.012, 5.692, 0.0], [-8.024, 5.692, 0.0], [-2.042, -1.062, 39.458]], "species": ["Sc", "Au", "Sc", "Au", "Au", "Sc", "Sc", "Au", "Au", "Au", "Au", "Sc", "In", "Au", "Sc", "Sc", "Sc", "Sc", "P", "P", "P", "Sc", "P", "P", "Al", "P", "Al", "Al", "In", "In", "In", "P", "P", "P", "Al", "P", "Al", "P", "Al", "P", "In", "In", "In", "P", "P", "P", "Al", "P", "Al", "P", "Al", "P", "In", "In", "In", "P", "P", "P", "Al", "P", "Al", "P", "Al", "P", "In", "In", "In", "P", "P", "P", "Al", "P", "Al", "P", "Al", "P", "P", "P", "P", "In", "In", "In", "Al", "Al", "Al", "P", "P", "P", "P", "P", "Sc", "P", "Sc", "Sc", "Sc", "Sc", "Au", "Au", "Au", "Au", "In", "Au", "Au", "Sc", "Sc", "Sc", "Au", "Sc", "Au", "Sc", "Au", "Sc", "Au", "Sc", "Au", "Sc", "Au", "Sc", "Au", "Sc", "Au", "Sc", "Au", "Sc", "Au"], "cartesian_positions_angstrom": [[-3.851, 6.308, -16.631], [-6.607, 6.576, -16.24], [0.135, 3.267, -16.652], [-4.97, 9.126, -16.436], [-0.854, 6.029, -16.447], [2.119, 6.298, -16.336], [-1.694, 9.008, -16.132], [-2.718, 3.74, -16.071], [0.92, 4.634, -14.462], [-3.58, 7.765, -14.273], [-5.035, 5.297, -14.184], [-3.796, 10.671, -14.27], [0.319, 7.601, -14.193], [-0.706, 1.947, -14.065], [-1.887, 5.433, -13.808], [-6.197, 8.094, -12.755], [-1.833, 8.716, -12.327], [2.019, 5.765, -12.214], [-3.892, 4.698, -12.081], [-0.019, 4.322, -11.941], [-4.179, 9.764, -11.822], [-2.098, 2.998, -11.775], [-6.075, 7.03, -10.25], [-1.957, 7.138, -10.174], [-3.997, 5.882, -10.042], [2.028, 6.881, -9.92], [-0.099, 5.694, -9.941], [-3.903, 11.258, -9.934], [-6.031, 8.457, -8.132], [-1.96, 8.534, -8.051], [-2.032, 2.901, -7.956], [-4.011, 4.47, -8.068], [0.011, 4.366, -7.988], [-4.014, 10.013, -7.95], [-4.012, 5.692, -6.018], [-2.006, 6.986, -6.018], [-8.024, 5.692, -6.018], [-6.018, 6.986, -6.018], [0.0, 5.692, -6.018], [2.006, 6.986, -6.018], [-2.006, 8.538, -4.012], [2.006, 2.846, -4.012], [-2.006, 2.846, -4.012], [-4.012, 4.398, -4.012], [-4.012, 10.09, -4.012], [0.0, 4.398, -4.012], [-4.012, 5.692, -2.006], [-2.006, 6.986, -2.006], [-8.024, 5.692, -2.006], [-6.018, 6.986, -2.006], [0.0, 5.692, -2.006], [2.006, 6.986, -2.006], [-2.006, 8.538, 0.0], [2.006, 2.846, 0.0], [-2.006, 2.846, 0.0], [-4.012, 4.398, 0.0], [-4.012, 10.09, 0.0], [0.0, 4.398, 0.0], [-4.012, 5.692, 2.006], [-2.006, 6.986, 2.006], [-8.024, 5.692, 2.006], [-6.018, 6.986, 2.006], [0.0, 5.692, 2.006], [2.006, 6.986, 2.006], [-2.006, 8.538, 4.012], [2.006, 2.846, 4.012], [-2.006, 2.846, 4.012], [-4.012, 4.398, 4.012], [-4.012, 10.09, 4.012], [0.0, 4.398, 4.012], [-4.012, 5.692, 6.018], [-2.006, 6.986, 6.018], [-8.024, 5.692, 6.018], [-6.018, 6.986, 6.018], [0.0, 5.692, 6.018], [2.006, 6.986, 6.018], [0.001, 4.33, 7.956], [-4.034, 4.348, 7.995], [-4.004, 10.15, 8.038], [-2.045, 8.525, 8.032], [-5.972, 8.54, 8.055], [-2.03, 2.79, 8.12], [0.018, 5.62, 9.937], [-4.01, 11.576, 9.98], [-4.051, 5.615, 10.004], [-2.021, 6.841, 9.949], [-5.94, 7.07, 10.158], [1.929, 7.032, 10.235], [-0.2, 4.066, 11.724], [-3.845, 10.351, 11.98], [-2.18, 8.436, 11.879], [-4.124, 4.274, 12.055], [2.147, 3.129, 12.11], [-2.126, 2.604, 12.611], [-5.951, 5.614, 13.612], [0.079, 5.293, 13.909], [2.96, 5.546, 13.974], [0.443, 2.328, 14.118], [-2.9, 5.188, 14.075], [-0.737, 7.895, 14.093], [-3.895, 7.932, 14.32], [-2.738, 9.766, 16.074], [-1.07, 3.768, 16.118], [2.098, 3.823, 16.048], [-1.858, 6.598, 16.225], [-3.881, 3.719, 16.284], [1.386, 6.769, 16.098], [0.176, 0.983, 16.452], [-4.934, 6.35, 16.376], [0.122, 5.181, 18.312], [-1.058, 7.953, 18.562], [-3.903, 8.1, 18.364], [2.992, 5.086, 18.516], [-1.912, 2.381, 18.561], [-2.891, 5.21, 18.488], [-5.889, 5.144, 18.657], [1.302, 2.596, 18.554], [2.274, 3.962, 21.043], [0.807, 6.553, 20.656], [-1.986, 6.492, 20.827], [-2.839, 9.144, 20.84], [0.16, 1.003, 20.636], [-0.609, 3.811, 20.763], [-3.921, 3.684, 20.77], [-4.918, 6.952, 20.78]]}}, {"contact_face": "(100)", "contact_strains_percent": [5.3, -5.4], "area_angstrom2": 91.3, "formula": "Al25Au32In26P55Sc39", "electron_barrier_eV": 0.89, "hole_barrier_eV": 1.34, "interface_energy_J_per_m2": -0.15, "k_mesh": [4, 2, 1], "largest_force_eV_per_angstrom": 0.09, "relaxation_settled": true, "thickest_mixed_layer_angstrom": 3.1, "contact_atoms": 71, "contact_atoms_over_3.6_angstrom_from_the_semiconductors": 40, "structure_from_the_learned_potential": {"lattice_angstrom": [[4.012, 5.692, 0.0], [-12.035, 5.692, 0.0], [-4.865, 0.518, 41.883]], "species": ["Au", "Au", "Au", "Au", "Au", "Au", "Au", "Au", "In", "Sc", "In", "Sc", "Sc", "Sc", "Sc", "Sc", "P", "P", "P", "P", "P", "P", "P", "P", "Al", "Al", "Al", "Al", "In", "In", "In", "In", "P", "P", "P", "P", "Al", "P", "Al", "P", "Al", "P", "Al", "P", "In", "In", "In", "In", "P", "P", "P", "P", "Al", "P", "Al", "P", "Al", "P", "Al", "P", "In", "In", "In", "In", "P", "P", "P", "P", "Al", "P", "Al", "P", "Al", "P", "Al", "P", "In", "In", "In", "In", "P", "P", "P", "P", "Al", "P", "Al", "P", "Al", "P", "Al", "P", "P", "P", "P", "P", "In", "In", "In", "In", "Al", "Al", "Al", "P", "Al", "P", "P", "P", "In", "In", "In", "Al", "In", "Sc", "Sc", "P", "P", "P", "P", "P", "Sc", "P", "Sc", "Sc", "Sc", "Sc", "Sc", "P", "Sc", "Au", "Au", "Au", "Au", "Au", "Au", "Au", "Au", "Sc", "Sc", "Sc", "Sc", "Sc", "Sc", "Sc", "Sc", "Au", "Au", "Au", "Au", "Au", "Au", "Au", "Au", "Sc", "Sc", "Sc", "Sc", "Sc", "Sc", "Sc", "Sc", "Au", "Au", "Au", "Au", "Au", "Au", "Au", "Au", "Sc", "Sc", "Sc", "Sc", "Sc", "Sc", "Sc", "Sc"], "cartesian_positions_angstrom": [[-4.354, 3.788, -14.963], [0.043, 5.478, -15.102], [-5.098, 8.838, -14.557], [-11.607, 5.96, -14.761], [-2.326, 7.207, -14.646], [-7.159, 6.474, -14.652], [-9.568, 7.942, -14.399], [-2.034, 1.885, -14.54], [-2.026, 4.482, -13.342], [2.132, 4.731, -13.438], [-6.403, 4.314, -13.115], [-9.388, 5.706, -12.812], [-6.883, 8.333, -12.349], [-0.103, 7.398, -12.481], [-3.875, 6.978, -12.307], [-0.134, 1.98, -12.282], [-7.802, 10.654, -12.085], [0.119, 4.536, -11.858], [-4.128, 4.296, -11.744], [-4.371, 9.444, -11.525], [-9.986, 7.071, -10.3], [-6.063, 6.89, -10.218], [-2.001, 1.431, -10.241], [-2.016, 6.974, -10.223], [-8.078, 5.527, -9.922], [-7.998, 11.458, -9.876], [0.033, 5.7, -9.855], [-4.014, 5.575, -9.784], [-6.032, 8.437, -8.125], [-2.049, 8.454, -8.124], [-9.976, 8.474, -8.123], [-1.976, 2.801, -8.091], [-7.999, 10.056, -7.992], [-8.057, 4.317, -7.931], [0.044, 4.339, -7.954], [-4.028, 4.282, -7.888], [-8.024, 5.692, -6.018], [-6.018, 6.986, -6.018], [-4.012, 5.692, -6.018], [-2.006, 6.986, -6.018], [-12.035, 5.692, -6.018], [-10.03, 6.986, -6.018], [0.0, 5.692, -6.018], [-2.006, 1.294, -6.018], [-6.018, 8.538, -4.012], [-6.018, 2.846, -4.012], [2.006, 2.846, -4.012], [-2.006, 2.846, -4.012], [-8.024, 4.398, -4.012], [-4.012, 4.398, -4.012], [-8.024, 10.09, -4.012], [0.0, 4.398, -4.012], [-8.024, 5.692, -2.006], [-6.018, 6.986, -2.006], [-4.012, 5.692, -2.006], [-2.006, 6.986, -2.006], [-12.035, 5.692, -2.006], [-10.03, 6.986, -2.006], [0.0, 5.692, -2.006], [-2.006, 1.294, -2.006], [-6.018, 8.538, 0.0], [-6.018, 2.846, 0.0], [2.006, 2.846, 0.0], [-2.006, 2.846, 0.0], [-8.024, 4.398, 0.0], [-4.012, 4.398, 0.0], [-8.024, 10.09, 0.0], [0.0, 4.398, 0.0], [-8.024, 5.692, 2.006], [-6.018, 6.986, 2.006], [-4.012, 5.692, 2.006], [-2.006, 6.986, 2.006], [-12.035, 5.692, 2.006], [-10.03, 6.986, 2.006], [0.0, 5.692, 2.006], [-2.006, 1.294, 2.006], [-6.018, 8.538, 4.012], [-6.018, 2.846, 4.012], [2.006, 2.846, 4.012], [-2.006, 2.846, 4.012], [-8.024, 4.398, 4.012], [-4.012, 4.398, 4.012], [-8.024, 10.09, 4.012], [0.0, 4.398, 4.012], [-8.024, 5.692, 6.018], [-6.018, 6.986, 6.018], [-4.012, 5.692, 6.018], [-2.006, 6.986, 6.018], [-12.035, 5.692, 6.018], [-10.03, 6.986, 6.018], [0.0, 5.692, 6.018], [-2.006, 1.294, 6.018], [-0.008, 4.301, 7.902], [-7.957, 9.983, 7.977], [-8.068, 4.401, 8.006], [-4.056, 4.421, 8.021], [-2.084, 2.864, 8.008], [-2.042, 8.576, 8.019], [-10.015, 8.514, 8.052], [-5.951, 8.383, 8.222], [-0.0, 0.261, 9.582], [-0.034, 5.616, 9.818], [-7.964, 5.632, 10.032], [-2.029, 6.921, 9.955], [-4.081, 5.676, 10.043], [-2.05, 1.264, 10.031], [-10.009, 7.021, 10.152], [-6.034, 6.992, 10.432], [-0.845, 4.048, 11.849], [-4.904, 9.865, 12.053], [-3.898, 3.948, 12.09], [-1.493, 7.383, 12.183], [-10.568, 7.905, 12.545], [1.739, 6.905, 12.594], [-5.923, 7.336, 13.405], [2.852, 4.674, 13.552], [-3.294, 7.986, 13.559], [-8.418, 6.336, 13.666], [-0.366, 5.901, 13.857], [-5.174, 5.078, 14.296], [-10.801, 5.392, 14.51], [-2.268, 2.987, 14.572], [-4.752, 2.635, 14.929], [-2.766, 5.69, 14.992], [-8.817, 8.345, 15.23], [0.15, 3.519, 14.908], [-7.566, 4.308, 15.164], [-6.223, 8.856, 15.659], [2.04, 6.209, 15.547], [0.424, 1.316, 16.835], [-4.912, 4.95, 16.932], [-0.461, 5.822, 17.04], [-7.168, 6.854, 16.973], [-2.586, 7.978, 17.139], [-2.173, 3.179, 17.094], [1.78, 3.948, 17.272], [-9.28, 4.97, 17.287], [-6.971, 4.834, 18.853], [-9.466, 7.244, 18.72], [-0.203, 3.397, 19.036], [-2.725, 5.589, 18.636], [-5.124, 7.911, 18.396], [-7.707, 10.001, 18.186], [1.863, 6.42, 18.671], [-4.433, 2.78, 18.671], [-2.858, 7.988, 20.174], [-5.513, 10.301, 20.266], [0.203, 0.722, 20.094], [-2.302, 3.652, 20.761], [-4.877, 5.755, 20.512], [-7.323, 7.848, 20.413], [2.197, 4.122, 20.373], [-0.356, 6.09, 20.405], [-7.264, 5.287, 22.022], [-9.892, 7.282, 22.01], [0.066, 4.069, 22.459], [-2.595, 5.965, 22.186], [-5.027, 8.128, 21.995], [-7.746, 10.041, 22.235], [2.14, 6.82, 21.986], [-4.731, 3.141, 21.917], [-2.657, 8.594, 23.902], [-5.471, 10.754, 23.778], [0.147, 1.447, 24.048], [-2.378, 3.362, 23.868], [-4.934, 5.44, 23.654], [-7.566, 7.527, 23.768], [2.16, 3.709, 24.184], [-0.246, 6.709, 23.594], [-7.107, 5.204, 25.463], [-9.619, 7.11, 25.79], [-0.288, 3.741, 25.886], [-2.479, 6.021, 25.283], [-5.094, 8.059, 25.083], [-7.649, 10.114, 25.657], [1.826, 6.349, 25.425], [-4.491, 3.252, 25.754]]}, "structure_relaxed_in_r2scan": {"lattice_angstrom": [[4.012, 5.692, 0.0], [-12.035, 5.692, 0.0], [-4.886, 0.563, 41.827]], "species": ["Au", "Au", "Au", "Au", "Au", "Au", "Au", "Au", "In", "Sc", "In", "Sc", "Sc", "Sc", "Sc", "Sc", "P", "P", "P", "P", "P", "P", "P", "P", "Al", "Al", "Al", "Al", "In", "In", "In", "In", "P", "P", "P", "P", "Al", "P", "Al", "P", "Al", "P", "Al", "P", "In", "In", "In", "In", "P", "P", "P", "P", "Al", "P", "Al", "P", "Al", "P", "Al", "P", "In", "In", "In", "In", "P", "P", "P", "P", "Al", "P", "Al", "P", "Al", "P", "Al", "P", "In", "In", "In", "In", "P", "P", "P", "P", "Al", "P", "Al", "P", "Al", "P", "Al", "P", "P", "P", "P", "P", "In", "In", "In", "In", "Al", "Al", "Al", "P", "Al", "P", "P", "P", "In", "In", "In", "Al", "In", "Sc", "Sc", "P", "P", "P", "P", "P", "Sc", "P", "Sc", "Sc", "Sc", "Sc", "Sc", "P", "Sc", "Au", "Au", "Au", "Au", "Au", "Au", "Au", "Au", "Sc", "Sc", "Sc", "Sc", "Sc", "Sc", "Sc", "Sc", "Au", "Au", "Au", "Au", "Au", "Au", "Au", "Au", "Sc", "Sc", "Sc", "Sc", "Sc", "Sc", "Sc", "Sc", "Au", "Au", "Au", "Au", "Au", "Au", "Au", "Au", "Sc", "Sc", "Sc", "Sc", "Sc", "Sc", "Sc", "Sc"], "cartesian_positions_angstrom": [[-4.335, 3.765, -14.996], [0.006, 5.528, -15.024], [-5.007, 8.737, -14.51], [-11.585, 5.991, -14.763], [-2.328, 7.218, -14.609], [-7.142, 6.476, -14.613], [-9.532, 8.014, -14.401], [-2.022, 1.884, -14.502], [-2.075, 4.498, -13.348], [2.151, 4.785, -13.433], [-6.377, 4.276, -13.151], [-9.372, 5.715, -12.879], [-6.85, 8.346, -12.362], [-0.078, 7.385, -12.434], [-3.893, 6.99, -12.327], [-0.101, 1.979, -12.311], [-7.78, 10.666, -12.067], [0.078, 4.545, -11.893], [-4.13, 4.288, -11.746], [-4.356, 9.452, -11.561], [-10.006, 7.057, -10.272], [-6.077, 6.865, -10.216], [-2.012, 1.409, -10.229], [-2.014, 6.961, -10.217], [-8.103, 5.526, -9.939], [-8.018, 11.455, -9.876], [0.023, 5.676, -9.861], [-4.008, 5.572, -9.788], [-6.041, 8.433, -8.144], [-2.048, 8.452, -8.135], [-9.976, 8.483, -8.127], [-1.984, 2.802, -8.102], [-8.001, 10.06, -7.987], [-8.06, 4.313, -7.94], [0.035, 4.337, -7.948], [-4.032, 4.284, -7.882], [-8.024, 5.692, -6.018], [-6.018, 6.986, -6.018], [-4.012, 5.692, -6.018], [-2.006, 6.986, -6.018], [-12.035, 5.692, -6.018], [-10.03, 6.986, -6.018], [0.0, 5.692, -6.018], [-2.006, 1.294, -6.018], [-6.018, 8.538, -4.012], [-6.018, 2.846, -4.012], [2.006, 2.846, -4.012], [-2.006, 2.846, -4.012], [-8.024, 4.398, -4.012], [-4.012, 4.398, -4.012], [-8.024, 10.09, -4.012], [0.0, 4.398, -4.012], [-8.024, 5.692, -2.006], [-6.018, 6.986, -2.006], [-4.012, 5.692, -2.006], [-2.006, 6.986, -2.006], [-12.035, 5.692, -2.006], [-10.03, 6.986, -2.006], [0.0, 5.692, -2.006], [-2.006, 1.294, -2.006], [-6.018, 8.538, 0.0], [-6.018, 2.846, 0.0], [2.006, 2.846, 0.0], [-2.006, 2.846, 0.0], [-8.024, 4.398, 0.0], [-4.012, 4.398, 0.0], [-8.024, 10.09, 0.0], [0.0, 4.398, 0.0], [-8.024, 5.692, 2.006], [-6.018, 6.986, 2.006], [-4.012, 5.692, 2.006], [-2.006, 6.986, 2.006], [-12.035, 5.692, 2.006], [-10.03, 6.986, 2.006], [0.0, 5.692, 2.006], [-2.006, 1.294, 2.006], [-6.018, 8.538, 4.012], [-6.018, 2.846, 4.012], [2.006, 2.846, 4.012], [-2.006, 2.846, 4.012], [-8.024, 4.398, 4.012], [-4.012, 4.398, 4.012], [-8.024, 10.09, 4.012], [0.0, 4.398, 4.012], [-8.024, 5.692, 6.018], [-6.018, 6.986, 6.018], [-4.012, 5.692, 6.018], [-2.006, 6.986, 6.018], [-12.035, 5.692, 6.018], [-10.03, 6.986, 6.018], [0.0, 5.692, 6.018], [-2.006, 1.294, 6.018], [-0.0, 4.299, 7.896], [-7.964, 9.999, 7.98], [-8.063, 4.416, 8.006], [-4.052, 4.412, 8.016], [-2.071, 2.859, 8.015], [-2.049, 8.571, 8.036], [-10.017, 8.505, 8.063], [-5.945, 8.398, 8.214], [0.017, 0.247, 9.624], [-0.051, 5.576, 9.843], [-7.957, 5.636, 10.058], [-2.028, 6.906, 9.967], [-4.098, 5.673, 10.05], [-2.053, 1.236, 10.022], [-10.013, 7.018, 10.17], [-6.032, 7.021, 10.403], [-0.858, 3.979, 11.882], [-4.867, 9.815, 12.064], [-3.897, 3.961, 12.132], [-1.524, 7.395, 12.196], [-10.438, 8.077, 12.536], [1.667, 6.849, 12.565], [-5.916, 7.326, 13.416], [2.885, 4.678, 13.543], [-3.292, 7.973, 13.596], [-8.44, 6.354, 13.648], [-0.406, 5.864, 13.851], [-5.186, 5.05, 14.315], [-10.788, 5.421, 14.533], [-2.272, 2.963, 14.559], [-4.783, 2.602, 14.948], [-2.777, 5.674, 15.019], [-8.787, 8.295, 15.308], [0.152, 3.527, 14.986], [-7.584, 4.295, 15.206], [-6.209, 8.858, 15.658], [2.058, 6.214, 15.559], [0.436, 1.311, 16.84], [-4.959, 4.846, 16.905], [-0.468, 5.809, 17.059], [-7.115, 6.847, 16.988], [-2.561, 7.966, 17.147], [-2.192, 3.143, 17.084], [1.799, 3.963, 17.279], [-9.314, 5.009, 17.26], [-6.973, 4.802, 18.846], [-9.449, 7.25, 18.755], [-0.194, 3.394, 19.006], [-2.76, 5.546, 18.62], [-5.114, 7.934, 18.449], [-7.72, 10.023, 18.283], [1.894, 6.429, 18.672], [-4.436, 2.738, 18.698], [-2.845, 7.95, 20.147], [-5.506, 10.299, 20.238], [0.225, 0.751, 20.122], [-2.307, 3.662, 20.762], [-4.886, 5.779, 20.511], [-7.331, 7.883, 20.452], [2.16, 4.185, 20.428], [-0.362, 6.029, 20.337], [-7.265, 5.291, 21.986], [-9.849, 7.34, 22.005], [0.006, 4.069, 22.441], [-2.584, 5.992, 22.17], [-5.021, 8.14, 21.982], [-7.724, 10.107, 22.216], [2.068, 6.801, 21.976], [-4.726, 3.138, 21.913], [-2.642, 8.568, 23.919], [-5.46, 10.794, 23.726], [0.151, 1.497, 24.032], [-2.359, 3.277, 23.924], [-4.931, 5.434, 23.594], [-7.565, 7.554, 23.766], [2.152, 3.716, 24.126], [-0.279, 6.696, 23.621], [-7.098, 5.222, 25.364], [-9.627, 7.103, 25.745], [-0.23, 3.801, 25.863], [-2.526, 5.996, 25.278], [-5.089, 8.076, 25.029], [-7.658, 10.118, 25.56], [1.854, 6.391, 25.404], [-4.516, 3.306, 25.724]]}}], "notes_on_the_results": {"notes": ["in cells 1, 2, 3 and 4 the two interfaces together are rich in the semiconductor's anions, as the search could choose among a face's endings and add atoms; a real contact with fewer to draw on could have another barrier", "in 3 of its 4 cells the two crystals have mixed, so the interface isn't abrupt: the barrier there is that of the mixed layer found, and not of the contact's own crystal and face, and the interface energy includes the heat of that reaction, as far as this thin cell and short search let it go", "the search could add or remove atoms at the chemical potentials given, as if from a reservoir, and the interface energy includes what that gained; had the two crystals been their only source, with pure elements left over or the alloy's proportions shifted, the same cells would give 0.53 J/m², or less if those elements reacted in turn"]}, "run_times": ["structure search with the learned potential PET-MAD, 4 runs (83 to 177 atoms): 356 to 695 s each on 16 vCPUs (AMD EPYC, Intel Xeon).", "r²SCAN relaxation in our DFT code, 4 runs (83 to 177 atoms): 41 to 327 s each on 16 vCPUs (AMD EPYC, Intel Xeon).", "r²SCAN single point in our DFT code (136 atoms): 702 s on 16 vCPUs (AMD EPYC).", "r²SCAN single point in our DFT code, 3 runs (83 to 177 atoms): 70 to 192 s each on 16 vCPUs (AMD EPYC)."]}